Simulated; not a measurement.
{"formula": "RbBi2", "space_group": "Fd-3m", "property": "optical response and colour of a metal", "method": {"name": "r²SCAN+rVV10", "program": "dft", "known_error": "In our tests on 21 metals, its reflectance near 633 nm missed the measured one by 4 percentage points in the median, but by 19 to 28 in copper, TiN and AuAl₂, and in an earlier test by 38 in VN."}, "notes": ["The spectrum is that of independent particles, without local fields or spin–orbit coupling. The free electrons' damping isn't calculated, but taken as 0.1 eV. The transitions between bands are smeared by 0.1 eV, and their lifetimes, which would smooth peaks and dips, are left out.", "A reflectance is a flat surface's at normal incidence, and the colour is that of its mirror reflection in daylight. They and ε are means over polarisations. The film is free-standing and has that mean ε, and the sunlight is AM1.5G. The sphere is far smaller than the wavelength, and a value for a range is a mean over photon energy.", "The lowest plasmon is taken as the first energy at which ε₁ rises through zero with an ε₂ under 2, or under 5 if that zero is sharp. The strongest peak of energy loss can lie far higher."], "structure": {"origin_choice": 2, "cell": {"a": 9.554}, "sites": [["Rb", "8a", 0.125, 0.125, 0.125], ["Bi", "16d", 0.5, 0.5, 0.5]], "relaxed_in": "r²SCAN+rVV10", "starting_structure": "a calculated one from the Materials Project"}, "values": {"unscreened_plasma_energy_of_free_electrons_eV": 6.47, "lowest_plasmon_eV": 3.78, "interband_onset_eV": null, "width_of_clear_window_above_plasmon_eV": 0.0, "reflectance_percent": {"450 nm": 77, "550 nm": 86, "633 nm": 91, "650 nm": 91}, "permittivity_at_633_nm": {"ε1": -14, "ε2": 2.8}, "interband_ε2": {"0.5 eV": 142, "0.75 eV": 50, "1 eV": 20, "1.25 eV": 8.5, "1.5 eV": 4.4, "2 eV": 2.2, "3 eV": 1.6, "5 eV": 5.9}, "plasmonic_quality_−ε1/ε2_at_633_nm": 5.0, "colour_CIELAB": {"L*": 94, "a*": 0, "b*": 7, "C*": 7}, "sunlight_absorbed_by_an_opaque_piece_percent": 13, "daylight_through_a_10_nm_film_percent": 59, "absorption_of_a_small_sphere_in_water_um2_per_um3": {"400 to 700 nm": 58, "700 to 1350 nm": 1.2}, "mean_interband_ε2_from_800_to_2500_nm": 34}, "ground_state": {"method": "r²SCAN+rVV10", "program": "dft", "energy_above_hull_meV_per_atom": 0, "magnetic_order": "none"}, "notes_on_the_results": {"notes": ["With the transitions between bands, the lowest plasmon lies at 3.78 eV, where the mean ε₁ rises through zero and ε₂, with the free electrons' part, is 1.8.", "Up to 8 eV, the mean ε₂ of the transitions between bands has local peaks of 147 at 0.5 eV and 7.6 at 5.4 eV. It is already over 1 at 0.3 eV, the lowest energy that is looked at, so no onset is given. It is over 1 at the plasmon, so no clear window, in which it would stay under 1, opens there.", "Between 0.5 and 5 eV, a small sphere of it in water absorbs with its most prominent peak at 3.08 eV, where its cross-section for each volume is 192 μm² per μm³ and ε is −3.2 + 1.7i. The sphere's plasmon needs ε₁ near −3.5 and a small ε₂."]}, "run_times": {"this_property": ["r²SCAN+rVV10 single point with independent-particle optics (6 atoms, 7×7×7 k-mesh, 58 empty bands): 6.3 min on 4 vCPUs (AMD EPYC)."]}}